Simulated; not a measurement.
{"formula": "LiNiUSe3", "space_group": "P2_1/m", "property": "orbital make-up of the electronic states", "method": {"name": "r²SCAN, with Löwdin's projections of the states", "program": "our DFT code", "known_error": "In our tests on 61 crystals, our DFT code and VASP agreed within 0.05 eV on a centre and 1 point on a share nine times in ten, but another choice of orbitals often changes a share by 10 to 60% of itself, and typically moves a centre by 0.1 eV, or by 0.3 for an early metal's d and 0.7 for a metal's p."}, "notes": ["Our DFT code projects the states on free atoms' orbitals, made orthogonal by Löwdin's method, and our own script averages over energy, so counts and shares are approximate.", "A shell's centre is the mean energy of the middle 80% of its filled states, over all its element's atoms, and its marks are the means around their 10% and 90% points. Its count includes its share of the bonds, so a formally empty shell has one too.", "Energies are from the Fermi level, and states are counted down to −12 eV, or −17 for U 6d and Se 4p. A shell may have gaps between its marks, so its centre is a mean and needn't be a level. Weight in a distant band can pull a mark far out, and the centre too.", "In reality the 5f states of U are much changed by spin–orbit coupling and by correlation, which are left out, so their figures are only a rough guide.", "Densities of states are of both spins, and are converged to about 5%, except beside narrow peaks and in dips. Those at the Fermi level are averaged over about 0.1 eV, so beside a steep edge they take in its tail.", "The rest of the states lies in shells that aren't named, such as most elements' outer s, or in no orbital, as between the atoms. Most metals' empty p shells aren't projected on, so their neighbours' counts and shares take in part of that weight.", "The d shell of U is wide enough to take in part of the neighbours' states, so its weight in the filled states and at the Fermi level can be too high.", "These states are calculated without spin–orbit coupling, which would split Se 4p.", "The remaining notes are on the crystal's structure and ground state.", "A partly filled 5f shell has several states in r²SCAN, and a calculation can end in one that is up to 0.1 eV per atom above the lowest, with another gap and another ranking of the magnetic orders.", "The ground state's moments on uranium are the spins alone, without the orbital moments that spin–orbit coupling brings. The real moments on uranium, and their order, may be quite different, or they may vanish.", "r²SCAN puts the filled 5f levels of uranium too high and the empty ones too low, which can close a gap, and then makes its magnetic order unreliable.", "Without a U, r²SCAN can turn an insulating sulfide or selenide with moments into a metal, as r²SCAN did GaV₄S₈ in our tests, though most such metals had no gap in HSE06 either.", "r²SCAN can give a metal moments that are too large, or that the real one lacks, and can choose the wrong order."], "caution": "The crystal's structure or ground state is in some doubt; see the notes after the results.", "values": {"filled_shells": {"Ni 3d": {"electrons_per_atom": 8.8, "centre_eV": -1.88, "lower_mark_eV": -4.0, "upper_mark_eV": -0.5}, "U 6d": {"electrons_per_atom": 2.4, "centre_eV": null, "lower_mark_eV": null, "upper_mark_eV": -1.2}, "U 5f": {"electrons_per_atom": 2.9, "centre_eV": -0.87, "lower_mark_eV": -2.6, "upper_mark_eV": -0.3}, "Se 4p": {"electrons_per_atom": 4.6, "centre_eV": -3.12, "lower_mark_eV": -5.0, "upper_mark_eV": -1.2}}, "states_at_the_fermi_level_per_eV_per_atom": 0.41, "mean_states_per_eV_per_atom_in_ranges_from_the_fermi_level": {"−1.5 to 0 eV": 0.96, "−0.3 to 0 eV": 0.53, "0 to 0.3 eV": 0.33, "0 to 1.5 eV": 0.6}, "shares_at_the_fermi_level_percent": {"Ni 3d": 50, "U 5f": 25, "Se 4p": 19, "U 6d": 3, "the rest": 2}, "states_at_the_fermi_level_per_eV_per_atom_of_its_element": {"Ni 3d": 1.23, "U 6d": 0.076, "U 5f": 0.62, "Se 4p": 0.16}}, "structure": {"cell": {"a": 7.884, "b": 3.863, "c": 8.577, "beta": 101.19}, "sites": [["Li", "2e", 0.1481, 0.25, 0.1472], ["Ni", "2e", 0.5778, 0.25, 0.5758], ["U", "2e", 0.6767, 0.25, 0.2398], ["Se", "2e", 0.0881, 0.25, 0.8343], ["Se", "2e", 0.2723, 0.25, 0.4856], ["Se", "2e", 0.5928, 0.25, 0.8608]], "relaxed_in": "r²SCAN", "starting_structure": "a calculated one from the Alexandria database"}, "ground_state": {"method": "r²SCAN", "program": "our DFT code", "energy_above_hull_meV_per_atom": 46, "magnetic_order": "ferrimagnetic", "kind_of_order_is_decided_in_this_method": false}, "notes_on_the_results": {"notes": ["Part of U 6d lies far down, among the s bands, which pull its lower mark down to −12.9 eV, and can pull its centre too, which comes out at −4.32 eV, so neither is given as a value.", "Within 1.5 eV of the Fermi level the density of states, per eV and atom and averaged over about 0.1 eV, is highest (1.60) at the upper end of that range. Within 1.5 eV of the Fermi level it is lowest (0.24) at +0.35 eV.", "The remaining notes are on the crystal's structure and ground state.", "The magnetic order is undecided, since the lowest states are too close to rank with confidence."]}, "run_times": {"this_property": ["Our DFT code, r²SCAN single point with density of states (12 atoms, 225 k-points, 1,224-point k-mesh for the density of states, spin-polarised): 3.6 min on 16 vCPUs (AMD EPYC)."]}}